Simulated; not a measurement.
{"step": "CH3OH* → CH3* + OH*", "covered_by": "CH2CHCH2*, 2 in the cell, or 1.8 a nm²", "face": "Ir(211)", "about": "Part of a network of reactions for the thermal atomic layer deposition of Ir on itself. The slab was cut from the crystal at rev-vdW-DF2's lattice (a = 3.859 Å), and is 8.5 Å thick, with its lowest 50% of atoms held. It has (111) terraces three atoms wide, between (100) steps. In rev-vdW-DF2's tests of this slab with Cl, CO and an adatom, a finer k-mesh than the energies' moved an energy of adsorption by up to 0.008 eV (0.4%), a wider cell (where the site was the same) by 0.009 eV (0.5%), and more held layers by 0.02 eV (1.2%), where the percentages are of those energies' mean size.", "method": "Plane-wave PAW DFT in our DFT code. rev-vdW-DF2 made the structures and vibrations, from starts that learned potentials proposed, and r²SCAN+rVV10, optB88-vdW and RPBE are single points on those structures. optB88-vdW is close kin to rev-vdW-DF2, so their agreement shows little. RPBE has no dispersion, so it binds large fragments too weakly, to the slab and to each other. A star marks what is adsorbed. Energies are electronic, with no zero-point energy unless they say so. PET-MAD ran with D3 dispersion. The slab is Ir72, with its lowest 36 atoms held, in a cell of 1.09 nm² by 25 Å, with a dipole correction. Its k-mesh is 2×2 shifted for structures and 3×3 shifted for energies, which are extrapolated from a Gaussian smearing of 0.2 eV. Each energy had a search for lower electronic states. rev-vdW-DF2's also tested for a magnet, and the other methods have spin only where it found one. In a bond or a structure the slab's atoms are marked (s) and the layer's (l), and z is from the slab's highest atom under the layer alone. Atoms count as bonded within 1.22 times the sum of their covalent radii plus 0.1 Å, and hollows of different stacking aren't told apart. Wavenumbers are with the slab held still, so by the reduced mass the stretch of a bond to one of its atoms is too low, by up to about half where that atom is much the lighter. The layer is held still too, so the stretch of a heavy atom's bond to one of its light atoms can be several times too low. The layer's copies are spectators, and whatever the equation names is added to them. Every structure has that same count, which stay whole on the slab but are arranged anew, and its energy is taken against the layer alone, as its own search arranged it, which needn't be the lowest way. What is added can squeeze the spectators into the rest of a small cell, which can cost more than on a wide face at this coverage. Only a metal atom that is added, bare or in a complex, may bond to spectators, and not if one of its ligands is their like. Any other bond to one counts as another species, and so as another step. Whether such a layer would form, or last at a process's temperature, isn't tested here. Each reactant and product is at its lowest found, in a cell of its own with the whole layer.", "the_layer_alone_in_rev-vdW-DF2": {"copies_by_their_bonds": {"C to 1 Ir (×2); C to 2 Ir": 2}}, "search": "The learned potential PET-MAD began 18 scans and 40 guesses with the bonds half made, tried tops in 112 further arrangements of the spectators, and refined the lowest. DFT tried 3 of its lowest paths, and a lower one may exist. Moves between sites, of the spectators too, are taken to be faster than the step.", "known_errors": ["Against 15 barriers of small molecules on Ru, Rh, Ir and NiAl, derived from measurements (three are those of functionals that match molecular beams, one of them RPBE), the mean absolute error was 0.41 eV (46% of the mean size) in rev-vdW-DF2, 0.50 (55%) in r²SCAN+rVV10, 0.35 (39%) in optB88-vdW and 0.16 (18%) in RPBE. On average rev-vdW-DF2 put the 7 from the gas 0.56 eV (77%) too low, the 5 splittings on the surface 0.29 eV (31%) too low and the 3 recombinations 0.28 eV (22%) too high. In rev-vdW-DF2, 29 differences between them of over 0.2 eV (0.87 on average) were 58% off, and 86% had the right sign. So rev-vdW-DF2 missed our pass mark (0.2 eV and 25%, with differences under 50% off and 85% right in sign). RPBE met it. Trends between faces are barely tested. No measured case had a halogen, a precursor or a large ligand, or was on Mo or a silicide.", "That check is of clean faces. Among spectators only two values were checked, water's binding among O on Ru and CO's barrier to burning among O on Rh (with 0.44 of a layer, against the measured 0.5), and the mean absolute error was 0.18 eV (20% of the mean size) in rev-vdW-DF2, 0.33 (37%) in r²SCAN+rVV10, 0.18 (21%) in optB88-vdW and 0.27 (30%) in RPBE. These are too few for a pass.", "A lower arrangement may exist. A fragment that is no step's reactant has seldom had such a start.", "Of 161 random states and tops on covered faces, a search twice as long from another seed found one lower by over 0.1 eV for 29 (18%), by 1.12 eV at most, and only a higher one for 25. It found one for 1 of the 2 that had none.", "In 14 random cases with no spin in the narrower cells, VASP's r²SCAN+rVV10 gave the saddles' heights over their two ends within 0.008 eV of this program's on average (1.0% of their mean size), and 0.04 eV at worst."], "outcome": "The top is a saddle that was converged on DFT's forces, with a negative curvature along its mode. DFT relaxations from its two sides gave the structures before and after it. Those could stop at 0.05 eV/Å, so either may be a shelf and no true minimum.", "top_above_the_reactants_eV": {"covered": {"rev-vdW-DF2": 1.45, "r²SCAN+rVV10": 1.57, "optB88-vdW": 1.42, "RPBE": 1.57, "range": "0.15 eV, 10% of their mean size (0.15 eV without RPBE)"}, "clean": {"rev-vdW-DF2": 1.47, "r²SCAN+rVV10": 1.6, "optB88-vdW": 1.44, "RPBE": 1.6}}, "top_above_the_free_molecule_eV": {"covered": {"rev-vdW-DF2": 0.71, "r²SCAN+rVV10": 0.69, "optB88-vdW": 0.63, "RPBE": 1.59, "range": "0.96 eV, 106% of their mean size (0.08 eV without RPBE)", "signs": "agree"}, "clean": {"rev-vdW-DF2": 0.55, "r²SCAN+rVV10": 0.49, "optB88-vdW": 0.51, "RPBE": 1.33}}, "top_above_the_products_eV": {"covered": {"rev-vdW-DF2": 2.54, "r²SCAN+rVV10": 2.84, "optB88-vdW": 2.44, "RPBE": 2.6, "range": "0.40 eV, 15% of their mean size (0.40 eV without RPBE)"}, "clean": {"rev-vdW-DF2": 2.66, "r²SCAN+rVV10": 2.98, "optB88-vdW": 2.55, "RPBE": 2.72}}, "reaction_energy_eV": {"covered": {"rev-vdW-DF2": -1.09, "r²SCAN+rVV10": -1.27, "optB88-vdW": -1.03, "RPBE": -1.03, "range": "0.24 eV, 22% of their mean size (0.24 eV without RPBE)", "signs": "agree"}, "clean": {"rev-vdW-DF2": -1.19, "r²SCAN+rVV10": -1.38, "optB88-vdW": -1.12, "RPBE": -1.12}}, "rise_of_the_top_from_the_clean_face_eV": {"rev-vdW-DF2": 0.15, "r²SCAN+rVV10": 0.2, "optB88-vdW": 0.12, "RPBE": 0.26, "range": "0.14 eV, 77% of their mean size (0.08 eV without RPBE)", "signs": "agree"}, "rates": {"about": "By transition-state theory, at kT/h over the highest in free energy of the top and the two sides, with no tunnelling, diffusion or count of equivalent paths. Where two fragments meet, a constant is per site, and is to be multiplied by both coverages. The adsorbate's atoms vibrate harmonically on a rigid slab, with imaginary modes and those under 50 cm⁻¹ raised to that, which understates the entropy of what is loosely bound. They leave out the layer's own vibrations and the entropy of its arrangements.", "°C": [200, 300, 400], "forward": {"rev-vdW-DF2_zero_point_change_to_the_top_eV": -0.12, "rev-vdW-DF2_prefactor_over_the_top_at_300_°C_per_s": "3.3e+12", "log10_rate_constant_per_s": {"rev-vdW-DF2": [-1.8, 0.8, 2.6], "r²SCAN+rVV10": [-3.1, -0.3, 1.7], "optB88-vdW": [-1.4, 1.1, 2.9], "RPBE": [-3.0, -0.2, 1.7], "range": [1.7, 1.4, 1.2], "range_without_RPBE": [1.7, 1.4, 1.2]}}, "backward": {"rev-vdW-DF2_zero_point_change_to_the_top_eV": 0.01, "rev-vdW-DF2_prefactor_over_the_top_at_300_°C_per_s": "1.2e+13", "log10_rate_constant_per_s": {"rev-vdW-DF2": [-14.1, -9.3, -6.0], "r²SCAN+rVV10": [-17.4, -12.0, -8.2], "optB88-vdW": [-13.1, -8.5, -5.2], "RPBE": [-14.8, -9.9, -6.4], "range": [4.3, 3.5, 3.0], "range_without_RPBE": [4.3, 3.5, 3.0]}}, "from_the_gas": {"about": "Of an ideal gas that is trapped at every collision, and then either leaves or takes this step, on 15 sites a nm². It assumes a free way to where the path begins, which may be a ready hole in the layer, so the real chance may be orders of magnitude lower.", "collisions_per_site_and_s_at_10_Pa": [14000.0, 13000.0, 12000.0], "log10_chance_per_collision_if_the_way_in_is_free": {"rev-vdW-DF2": [-10.9, -9.5, -8.5], "r²SCAN+rVV10": [-10.6, -9.3, -8.3], "optB88-vdW": [-10.0, -8.8, -7.9], "RPBE": [-20.2, -17.2, -15.1], "range": [10.2, 8.4, 7.2], "range_without_RPBE": [0.9, 0.7, 0.6]}}}, "in_rev-vdW-DF2": {"apart": {"CH3OH*": "O to 1 Ir", "CH3*": "C to 2 Ir; H to 1 Ir", "OH*": "O to 2 Ir"}, "along_the_path": {"before": {"eV_against_the_top_on_the_structures_mesh": -1.39, "parting_C1–O5_Å": 1.46, "bonded": "O to 1 Ir"}, "top": {"eV_against_the_top_on_the_structures_mesh": 0.0, "parting_C1–O5_Å": 2.11, "bonded": "O to 1 Ir"}, "after": {"eV_against_the_top_on_the_structures_mesh": -1.77, "parting_C1–O5_Å": 3.45, "bonded": "C to 1 Ir; O to 1 Ir"}}, "at_the_top": {"bonds_to_the_slab_Å": {"O5–Ir(s)": [2.06]}, "own_bonds_Å": {"C1–H2": 1.09, "C1–H3": 1.09, "C1–H4": 1.08, "O5–H6": 0.98}, "bader_charge_e": -0.17, "bader_charges_e": {"C1": -0.03, "H2": 0.05, "H3": 0.1, "H4": 0.1, "O5": -0.92, "H6": 0.53}, "work_function_eV": {"the_layer_alone": 4.35, "with_it": 4.26}, "wavenumbers_cm-1": "517i 106 128 168 198 251 374 541 679 784 825 904 1324 1355 2965 3141 3202 3582", "to_the_nearest_spectators_Å": ["O5–H(l) 2.28", "H6–H(l) 3.46"], "structure_Å": "C1 0.00 0.00 1.63; H2 0.14 0.48 2.61; H3 -0.88 0.24 1.05; H4 0.83 -0.55 1.21; O5 -0.85 -1.92 1.87; H6 -1.71 -1.62 2.22; Ir(s) -1.26 -2.73 0.02; H(l) 0.05 -3.89 2.56; H(l) -4.37 0.57 2.50"}}, "run_times": ["a search for a fragment's layers with the learned potential PET-MAD (136 atoms): 4,141 s on 16 vCPUs (AMD EPYC).", "anneals by molecular dynamics, and relaxations with a learned potential, and not DFT (88 atoms): 62 s on one shared H100.", "relaxations with a learned potential, and not DFT (88 atoms): 2 s on one shared H100.", "rev-vdW-DF2 relaxation of a slab in our DFT code, 4 runs (88 atoms): 135 to 250 s each on 16 vCPUs (AMD EPYC).", "rev-vdW-DF2 single point on a slab in our DFT code, with a search for lower electronic states, 4 runs (88 to 94 atoms): 65 to 674 s each on 16 vCPUs (AMD EPYC, Intel Xeon).", "a search for a fragment's poses with the learned potential PET-MAD (78 atoms): 302 s on 16 vCPUs (Intel Xeon).", "a search for a step's saddles with the learned potential PET-MAD, 2 runs (78 to 94 atoms): 2,124 to 2,596 s each on 16 vCPUs (AMD EPYC).", "a search for a fragment's poses among spectators with the learned potential PET-MAD (94 atoms): 538 s on 16 vCPUs (Intel Xeon).", "rev-vdW-DF2 search for a saddle and its ends in our DFT code, with the learned potential PET-MAD choosing the steps (94 atoms): 1,900 s on 16 vCPUs (Intel Xeon).", "r²SCAN+rVV10 single point on a slab in our DFT code, with a search for lower electronic states, 2 runs (88 to 94 atoms): 243 to 293 s each on 16 vCPUs (AMD EPYC, Intel Xeon).", "optB88-vdW single point on a slab in our DFT code, with a search for lower electronic states, 2 runs (88 to 94 atoms): 62 to 123 s each on 16 vCPUs (AMD EPYC, Intel Xeon).", "RPBE single point on a slab in our DFT code, with a search for lower electronic states, 2 runs (88 to 94 atoms): 40 to 43 s each on 16 vCPUs (AMD EPYC).", "rev-vdW-DF2 force constants of an adsorbate by finite differences in our DFT code (94 atoms): 596 s on 16 vCPUs (AMD EPYC)."]}